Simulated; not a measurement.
{"formula": "K2CeUN4", "space_group": "P2/m", "property": "band gap", "method": {"name": "HSE06, without phonons or spin–orbit coupling, but for the values that name the coupling", "program": "dft", "known_error": "In our three tests on gaps that end in an empty f level, HSE06 without spin–orbit coupling lay 0 to 1.1 eV above the measured optical gap."}, "notes": ["HSE06's band edges were sought on its k-mesh, at points where the ground state's bands lie at or near their edges, and where its own levels pointed to a narrower gap. So a place that symmetry doesn't fix is usually taken from those bands, and is only rough.", "The change that spin–orbit coupling makes to the gap is from HSE06 made self-consistent with it.", "Coordinates of k are in the reciprocal axes of the conventional cell.", "The remaining notes are on the crystal's structure and ground state.", "In our tests against measurement, r²SCAN bound U₂N₃ too strongly, by 0.12 to 0.15 eV per atom, though it had UN's formation energy right."], "structure": {"cell": {"a": 6.127, "b": 3.595, "c": 6.648, "beta": 107.46}, "sites": [["K", "1a", 0, 0, 0], ["K", "1e", 0.5, 0.5, 0], ["Ce", "1f", 0, 0.5, 0.5], ["U", "1g", 0.5, 0, 0.5], ["N", "2m", 0.2513, 0, 0.6606], ["N", "2n", 0.2931, 0.5, 0.3365]], "relaxed_in": "r²SCAN", "starting_structure": "a calculated one from the Alexandria database"}, "values": {"band_gap_eV": 2.65, "gap_type": "indirect", "valence_top_at": "Γ", "conduction_bottom_at": "zone-boundary point k = (0, 0.5, 0.5)", "least_direct_gap_eV": 2.83, "least_direct_gap_at": "near k = (0.06, 0, 0.28)", "band_gap_with_spin_orbit_eV": 2.31, "least_direct_gap_with_spin_orbit_eV": 2.55}, "ground_state": {"method": "r²SCAN", "program": "dft", "energy_above_hull_meV_per_atom": 0, "band_gap_eV": 1.28, "band_gap_with_spin_orbit_eV": 1.08, "magnetic_order": "none"}, "run_times": {"this_property": ["HSE06 single point with band energies, 2 runs (8 atoms): 27 s (45 k-points, bands at 3 k-points) and 4.2 min (120 k-points, bands at 6 k-points) on 16 vCPUs (AMD EPYC).", "HSE06+SOC single point with band energies (8 atoms, 45 k-points, bands at 3 k-points): 4.0 min on 16 vCPUs (Intel Xeon).", "Together these used 2.3 vCPU-hours."]}}